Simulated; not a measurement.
{"material": "amorphous Si₇₀P₃₀ oxide", "family": "silicate glasses and oxynitrides", "design": {"base": "Si", "second": "P", "second_percent": 30, "third": null, "third_percent": 0, "fourth": null, "fourth_percent": 0, "nitrogen": 0}, "nominal_atomic_percent": {"O": 68.25, "P": 9.52, "Si": 22.22}, "method": "One cell of this glass, which learned potentials quenched from the melt and DFT then relaxed. One cell's values scatter about the glass's. Springs kept the hot anions from pairing. So fast a quench leaves more disorder than a real glass has, and the composition may really crystallise or unmix. VASP then calculated the cells in r²SCAN+rVV10 at one k-point, without spin. A cell counts as relaxed if no force is over 0.15 eV/Å. A learned potential proposes how the ions follow a strain or a field, and directions in which it slides are pinned. That can leave one cell's modulus a fifth too high. The moduli are Voigt's averages, an upper bound. Neighbours are counted within 1.32 times the cation's usual distance to its three nearest anions, and their means are over the cations. The mean bond length averages each kind of bond's median. The formation energy is from the elements' crystals and molecules, whose runs had their own cutoff and k-meshes, with no correction. The electrons' responses are plain r²SCAN's. The spectrum is of independent electrons on a finer mesh, with the empty bands raised by HSE06's shift. Tauc's line is fitted where α is 30,000 to 200,000 per cm, and no gap is given where it ends well below the cells' lowest transitions. The index is at 633 nm, from ε∞ in a finite field, with that spectrum's dispersion.", "check_against_measurements": {"summary": "Against measurements on dense films and bulk glasses of oxides and oxynitrides, this method's mean error, and its root-mean-square error in a change, were: density 1% low and 5% (45 cases); Young's modulus 18% low and 21% (29 cases); index 1% high and 3% (34 cases); dielectric constant κ 3% low and 37% (76 cases); Tauc gap 13% low and 23% (31 cases, and 1 with no value). Over amorphous materials of all sorts, they were 1% high and 2% for 50 bond lengths, and 1% high and 13% for 53 coordination numbers. No formation energy or thermal conductivity was compared.", "properties": {"density": {"bar": "met", "least_change_taken_as_resolved": "12%"}, "Young's modulus": {"bar": "missed, with an error in a change of 21% (23% among films), against a bar of 11% and 64% for predicting no change", "least_change_taken_as_resolved": "26%"}, "refractive index": {"bar": "missed, with an error in a change of 4.1% among films, against a bar of 3.5% and 19% for predicting no change", "least_change_taken_as_resolved": "7%"}, "dielectric constant κ": {"bar": "missed, with an error in a change of 37% (45% among films), against a bar of 15% and 90% for predicting no change", "least_change_taken_as_resolved": "45%"}, "Tauc gap": {"bar": "missed, with an error in a change of 23%, against a bar of 9% and 39% for predicting no change", "least_change_taken_as_resolved": "26%"}, "mean bond length": {"bar": "missed, with an error in a change of 2.7% among films, against a bar of 2% and 22% for predicting no change", "least_change_taken_as_resolved": "4%"}, "mean coordination number": {"bar": "missed, with an error in a change of 13% (15% among films), against a bar of 10% and 69% for predicting no change", "least_change_taken_as_resolved": "17%"}}}, "atoms_in_the_cell": {"O": 71, "P": 10, "Si": 23}, "density_g_per_cm3": 2.338, "youngs_modulus_gpa": 64.231, "mean_coordination": 4.0, "mean_bond_length_angstrom": 1.598, "formation_energy_ev_per_atom": -2.746, "static_dielectric_constant": 4.257, "refractive_index": 1.487, "tauc_gap_ev": 7.928, "bulk_modulus_gpa": 41.266, "shear_modulus_gpa": 25.887, "electronic_dielectric_constant": 2.186, "hse06_gap_between_levels_at_gamma_ev": 5.182, "failures": [], "structure_from_the_learned_potential": {"cubic_cell_side_angstrom": 11.411, "positions_angstrom": {"O": [[0.435, 3.329, 6.942], [1.085, 8.748, 10.811], [10.378, 5.626, 4.105], [6.706, 3.677, 2.039], [3.063, 6.905, 4.659], [8.964, 3.635, 3.237], [4.469, 4.036, 0.793], [6.257, 9.34, 0.29], [10.773, 6.886, 6.135], [2.449, 4.943, 6.231], [3.884, 9.476, 4.772], [2.786, 2.341, 6.677], [1.593, 8.808, 2.686], [4.308, 4.557, 4.418], [11.133, 9.91, 1.39], [11.257, 10.953, 10.351], [9.401, 2.809, 8.04], [1.948, 11.048, 0.496], [3.816, 8.427, 0.46], [5.183, 2.674, 6.115], [10.147, 6.458, 10.864], [6.822, 7.399, 7.615], [11.084, 9.52, 6.424], [11.248, 4.245, 2.066], [1.79, 6.391, 9.899], [2.681, 8.587, 8.746], [9.626, 4.694, 6.273], [11.12, 7.466, 1.642], [2.426, 4.119, 8.607], [7.85, 10.673, 2.711], [0.16, 0.301, 7.81], [1.719, 4.771, 3.779], [8.671, 8.244, 0.802], [8.644, 1.575, 10.249], [4.199, 0.46, 5.879], [6.519, 4.819, 10.777], [0.301, 0.296, 5.17], [6.489, 0.9, 0.041], [4.609, 7.871, 2.733], [9.938, 2.201, 5.581], [2.839, 6.337, 1.591], [10.578, 8.9, 3.658], [9.852, 0.763, 3.379], [9.098, 5.812, 1.754], [0.472, 2.435, 3.792], [5.789, 5.203, 6.49], [11.192, 2.075, 9.762], [8.329, 6.6, 5.321], [5.534, 7.531, 5.205], [2.279, 2.955, 2.022], [9.433, 4.08, 10.375], [9.221, 8.302, 7.72], [6.899, 3.756, 4.581], [4.136, 5.418, 10.182], [10.945, 5.245, 8.77], [4.434, 9.671, 7.354], [7.529, 1.668, 3.426], [2.079, 0.706, 9.546], [8.431, 10.682, 11.088], [2.094, 4.018, 11.116], [7.777, 8.471, 9.812], [4.346, 7.182, 7.521], [4.602, 1.375, 8.229], [3.514, 1.747, 0.079], [4.166, 10.742, 10.612], [8.753, 1.182, 1.256], [2.101, 10.424, 6.542], [5.246, 6.432, 0.812], [0.273, 7.942, 8.394], [8.559, 6.042, 9.025], [5.028, 8.572, 9.521]], "P": [[4.125, 8.49, 8.29], [4.217, 1.707, 6.867], [8.465, 0.572, 2.716], [5.203, 5.092, 11.316], [9.664, 6.019, 5.443], [7.925, 0.739, 11.352], [0.119, 8.785, 2.541], [9.841, 5.451, 9.714], [7.446, 3.246, 3.201], [3.993, 7.213, 1.449]], "Si": [[0.652, 10.151, 0.111], [2.961, 0.38, 10.881], [3.09, 3.175, 0.662], [9.686, 2.64, 9.615], [9.918, 4.862, 2.741], [2.563, 4.996, 9.936], [4.833, 9.353, 10.996], [3.614, 10.369, 6.071], [10.244, 3.277, 6.748], [1.382, 7.873, 9.522], [2.877, 5.308, 4.719], [4.231, 7.96, 4.319], [1.975, 3.708, 7.138], [9.741, 7.055, 0.944], [1.091, 3.606, 2.881], [8.101, 7.546, 8.558], [7.802, 9.184, 11.252], [0.468, 0.658, 9.355], [5.751, 6.799, 6.617], [10.7, 8.162, 7.145], [5.519, 4.075, 5.368], [10.839, 1.439, 4.481], [0.543, 10.85, 6.489]]}}, "structure_relaxed_by_dft": {"cubic_cell_side_angstrom": 11.41, "positions_angstrom": {"O": [[0.428, 3.306, 6.956], [1.074, 8.737, 10.8], [10.37, 5.632, 4.092], [6.721, 3.648, 2.008], [3.048, 6.911, 4.675], [8.955, 3.643, 3.24], [4.471, 4.042, 0.796], [6.256, 9.332, 0.281], [10.774, 6.883, 6.121], [2.429, 4.93, 6.224], [3.87, 9.482, 4.78], [2.782, 2.333, 6.676], [1.609, 8.796, 2.684], [4.292, 4.562, 4.407], [11.145, 9.905, 1.403], [11.263, 10.957, 10.363], [9.39, 2.824, 8.049], [1.971, 11.022, 0.483], [3.808, 8.427, 0.458], [5.165, 2.678, 6.105], [10.159, 6.462, 10.865], [6.814, 7.389, 7.616], [11.091, 9.526, 6.426], [11.236, 4.238, 2.048], [1.794, 6.38, 9.894], [2.674, 8.568, 8.736], [9.648, 4.69, 6.253], [11.122, 7.467, 1.656], [2.431, 4.107, 8.606], [7.876, 10.668, 2.7], [0.157, 0.31, 7.816], [1.706, 4.792, 3.764], [8.687, 8.258, 0.784], [8.643, 1.582, 10.257], [4.211, 0.461, 5.907], [6.52, 4.845, 10.79], [0.32, 0.307, 5.173], [6.496, 0.919, 0.062], [4.58, 7.861, 2.731], [9.925, 2.183, 5.591], [2.818, 6.335, 1.573], [10.602, 8.901, 3.675], [9.862, 0.769, 3.375], [9.09, 5.817, 1.743], [0.457, 2.469, 3.816], [5.789, 5.196, 6.474], [11.187, 2.082, 9.772], [8.33, 6.584, 5.333], [5.522, 7.531, 5.197], [2.277, 2.952, 2.032], [9.431, 4.094, 10.384], [9.215, 8.297, 7.695], [6.876, 3.744, 4.547], [4.137, 5.413, 10.186], [10.948, 5.245, 8.78], [4.432, 9.657, 7.365], [7.548, 1.663, 3.417], [2.08, 0.714, 9.55], [8.425, 10.694, 11.081], [2.1, 4.0, 11.115], [7.781, 8.492, 9.794], [4.34, 7.169, 7.514], [4.601, 1.417, 8.244], [3.524, 1.734, 0.099], [4.171, 10.73, 10.579], [8.769, 1.18, 1.254], [2.107, 10.435, 6.568], [5.226, 6.434, 0.82], [0.26, 7.928, 8.389], [8.568, 6.054, 9.034], [5.014, 8.537, 9.521]], "P": [[4.116, 8.47, 8.287], [4.216, 1.716, 6.877], [8.483, 0.57, 2.71], [5.2, 5.099, 11.32], [9.669, 6.016, 5.434], [7.928, 0.749, 11.355], [0.135, 8.782, 2.558], [9.846, 5.46, 9.719], [7.447, 3.236, 3.183], [3.968, 7.212, 1.443]], "Si": [[0.662, 10.138, 0.117], [2.977, 0.377, 10.873], [3.097, 3.167, 0.672], [9.68, 2.652, 9.624], [9.911, 4.865, 2.728], [2.563, 4.984, 9.936], [4.83, 9.341, 10.985], [3.617, 10.372, 6.086], [10.237, 3.269, 6.75], [1.373, 7.859, 9.513], [2.86, 5.313, 4.717], [4.212, 7.966, 4.318], [1.968, 3.696, 7.14], [9.749, 7.063, 0.946], [1.084, 3.616, 2.878], [8.098, 7.551, 8.548], [7.803, 9.19, 11.242], [0.468, 0.664, 9.363], [5.751, 6.793, 6.606], [10.699, 8.162, 7.131], [5.507, 4.07, 5.352], [10.841, 1.441, 4.488], [0.548, 10.857, 6.496]]}}, "run_times": ["melt and quench on the learned potential PET-MAD-S 1.6 (with VASP's single points, to correct its pressure), 6 runs (101 to 104 atoms): 3,618 to 8,738 s each on 4 vCPUs (AMD EPYC, Intel Xeon).", "r²SCAN+rVV10 relaxation in VASP, 6 runs (101 to 104 atoms): 290 to 965 s each on 16 vCPUs (AMD EPYC, Intel Xeon).", "r²SCAN response to a field in VASP, 4 runs (101 to 104 atoms): 1,064 to 1,726 s each on 16 vCPUs (AMD EPYC, Intel Xeon).", "r²SCAN response to a field in VASP (again, by damped steps, as the Born charges had missed their sum rule), 2 runs (101 to 104 atoms): 2,290 to 2,429 s each on 16 vCPUs (AMD EPYC).", "r²SCAN+rVV10 force constants in VASP, 4 runs (101 to 104 atoms): 451 to 688 s each on 16 vCPUs (AMD EPYC).", "r²SCAN+rVV10 elastic constants in VASP, 5 runs (101 to 104 atoms): 725 to 1,408 s each on 16 vCPUs (AMD EPYC, Intel Xeon).", "HSE06 levels in VASP, 4 runs (101 to 104 atoms): 146 to 244 s each on 16 vCPUs (AMD EPYC, Intel Xeon).", "r²SCAN optical spectrum in VASP, 4 runs (101 to 104 atoms): 413 to 1,390 s each on 16 vCPUs (AMD EPYC).", "r²SCAN+rVV10 elastic constants in VASP, with no result: 1,233 s on 16 vCPUs (AMD EPYC)."]}